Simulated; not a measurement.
{"formula": "ZnBe2S3", "space_group": "Fdd2", "property": "refractive index and optical absorption", "method": {"name": "r²SCAN by independent particles, moved to HSE06's gap, without excitons, local fields, phonons or spin–orbit coupling", "program": "dft", "known_error": "In our tests on 54 crystals with direct gaps over 1.2 eV, it missed the refractive index measured below the gap by 3% on average, while Abbe numbers were about a quarter too high, and absorption near the edge was often only half the measured."}, "notes": ["The remaining notes are on the crystal's structure and ground state.", "The gap in r²SCAN is typically 20 to 30% too narrow, by our tests."], "values": {"refractive_index_at_long_wavelengths": 2.26, "electronic_permittivity": 5.1, "refractive_index_at_589_nm": 2.32, "refractive_index_at_589_nm_by_polarisation": {"along a": 2.33, "along b": 2.33, "along c": 2.32}, "birefringence_at_long_wavelengths": 0.012, "birefringence_at_589_nm": 0.014, "abbe_number": 28, "onset_of_direct_absorption_at_1_per_μm_eV": 5.2, "onset_above_band_gap_eV": 1.1, "onset_of_direct_absorption_at_10_per_μm_eV": 5.55, "direct_absorption_at_589_nm_per_μm": 0, "efficiency_of_an_ideal_solar_cell_0.5_μm_thick_by_direct_absorption_percent": 0.0}, "structure": {"cell": {"a": 7.147, "b": 21.422, "c": 10.031}, "sites": [["Zn", "16b", 0.0016, 0.1696, 0], ["Be", "8a", 0, 0, 0.0005], ["Be", "8a", 0, 0, 0.4999], ["Be", "16b", 0.0009, 0.1655, 0.4991], ["S", "16b", 0.0018, 0.2576, 0.1332], ["S", "16b", 0.0161, 0.4212, 0.6233], ["S", "16b", 0.0162, 0.0825, 0.6174]], "relaxed_in": "r²SCAN", "starting_structure": "a calculated one from the Alexandria database"}, "ground_state": {"method": "r²SCAN", "program": "dft", "energy_above_hull_meV_per_atom": 19, "magnetic_order": "none"}, "notes_on_the_results": {"notes": ["Every transition is moved up by 0.55 eV, which makes the least direct gap 4.10 eV, as in HSE06. That is also its band gap.", "The transition across r²SCAN's least direct gap, at Γ, is forbidden or nearly so: its Kane energy 2|p|²/m is under 0.01 eV. The first transition at that point whose mean Kane energy is 1 eV or more lies 1.11 eV higher.", "Direct absorption that is under 1 per μm, but can still matter in a thick piece, begins at the least direct gap of 4.10 eV.", "The polarisations' onsets lie close together: their spread, from where one reaches 1 per μm to where all do, is 0.07 eV.", "Up to 11 eV, the mean ε₂, smoothed, has a peak of 15 at 7.4 eV.", "The onsets share the error of HSE06's gap. In our tests on crystals other than halides to which it gave 4 to 6 eV, HSE06 missed 14 measured band gaps by 0.4 eV on average, nearly always too narrow, and 28 edges of absorption by as much, either way."]}, "run_times": {"this_property": ["HSE06 single point with band energies (24 atoms, 15 k-points, bands at 1 k-point): 67 s on 16 vCPUs (Intel Xeon).", "r²SCAN single point with independent-particle optics, 2 runs (24 atoms, 48 k-points): 54 s (1 k-point for the optics, 44 empty bands) and 4.8 min (79 empty bands) on 4 vCPUs (AMD EPYC).", "Together these used 41 vCPU-minutes."]}}